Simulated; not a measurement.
{"material": "amorphous B₀.₈Hf₀.₂O₁.₃₇N₀.₁₅ on monolayer WSe₂", "family": "amorphous insulators on monolayer channels", "design": {"channel": "WSe2", "host": "B", "guest": "Hf", "share": 0.2, "nitrogen": 0.1}, "what": "one cell of amorphous B₀.₈Hf₀.₂O₁.₃₇N₀.₁₅", "formula": "Hf10B40N8O68", "method": "Quenched from the melt with the learned potential PET-MAD, which also gave the vibrations, and relaxed with its cell in r²SCAN (our DFT code). The gap with vibrations is from one snapshot, so its difference from the gap at rest is noisy. A gap is at Γ. It passes over one filled level for every 20 anions, and up to as many empty ones that are spread over fewer than ten atoms. The optical permittivity is from r²SCAN in VASP.", "check_against_measurements": {"summary": "This method failed its check, against 20 barriers for holes by photoemission on MoS₂ and WS₂ of one or more layers. A change of insulator was 1.31 eV off (root mean square), where 0.5 was allowed and predicting no change gives 1.28. The values were 1.0 eV off, and the worst, one each of TiO₂ and ZnO, 2.5 eV. Three changes of channel on silica were 0.95 eV off, against 0.57. Six conduction edges by internal photoemission were from 0.4 eV too low to 1.4 eV too high. These figures are from before hydrogen was tethered to the anions in the melt. The channel's gap, which the barrier for electrons subtracts, is unchecked, as are the density, the permittivity and the bonds.", "properties": {}}, "caveats": ["By our own rule, a cell is partly crystallised if its cations' strongest Bragg peak is over half a perfect crystal's. Glassy ones have 0.15 to 0.4 of it, and some lie between.", "The hybrid's gaps of these glasses can miss those of real films by about 2 eV either way. Silica's is 9.9 eV against a measured 8.9 (Afanas'ev and Stesmans, 2000)."], "quench_ps": 13.8, "partly_crystallised": false, "density_g_cm3": 3.265, "optical_permittivity_zz": 2.438, "gap_ev": {"r2scan": 4.941, "hse06": 5.998, "dielectric_dependent_pbe0": 8.313, "dielectric_dependent_pbe0_with_vibrations": 8.129}, "cations": {"B": {"anions_around": 3.0, "median_bond_angstrom": 1.376}, "Hf": {"anions_around": 6.4, "median_bond_angstrom": 2.16}}, "largest_force_left_ev_angstrom": 0.366, "structure_from_learned_potential": {"lattice_angstrom": [[12.133, 0.0, 0.0], [0.0, 12.133, 0.0], [0.0, 0.0, 12.133]], "sites_fractional": [["B", 0.037, 0.6363, 0.0235], ["Hf", 0.1281, 0.0968, 0.7357], ["B", 0.589, 0.7274, 0.1613], ["O", 0.1415, 0.3578, 0.4957], ["O", 0.8814, 0.0977, 0.7697], ["O", 0.1071, 0.6959, 0.9357], ["B", 0.9888, 0.7563, 0.1962], ["O", 0.4236, 0.9228, 0.6822], ["N", 0.9401, 0.9574, 0.3894], ["O", 0.61, 0.5186, 0.7003], ["B", 0.8427, 0.6059, 0.9267], ["B", 0.7196, 0.9121, 0.6684], ["O", 0.4523, 0.4384, 0.4354], ["N", 0.431, 0.0834, 0.3642], ["B", 0.4842, 0.6606, 0.8405], ["B", 0.45, 0.3286, 0.4568], ["B", 0.3811, 0.0147, 0.7315], ["O", 0.6418, 0.4704, 0.0127], ["Hf", 0.2377, 0.8085, 0.4252], ["O", 0.6402, 0.6351, 0.1203], ["Hf", 0.1905, 0.3252, 0.344], ["B", 0.3975, 0.5368, 0.9849], ["O", 0.4735, 0.5495, 0.0674], ["B", 0.4119, 0.8851, 0.577], ["O", 0.0901, 0.3492, 0.9115], ["O", 0.5578, 0.7211, 0.8984], ["O", 0.2102, 0.7135, 0.7705], ["O", 0.4318, 0.5923, 0.3249], ["Hf", 0.0496, 0.6075, 0.3742], ["O", 0.1168, 0.2193, 0.6346], ["O", 0.9978, 0.7397, 0.0797], ["B", 0.1586, 0.0654, 0.3042], ["O", 0.7124, 0.877, 0.7725], ["O", 0.0834, 0.9076, 0.828], ["O", 0.4072, 0.8751, 0.101], ["B", 0.126, 0.3254, 0.6001], ["O", 0.6846, 0.2987, 0.639], ["N", 0.2316, 0.152, 0.3356], ["O", 0.345, 0.9877, 0.9538], ["O", 0.7746, 0.9441, 0.9938], ["O", 0.2511, 0.2818, 0.9916], ["B", 0.7043, 0.4457, 0.9232], ["B", 0.3207, 0.921, 0.0418], ["O", 0.8747, 0.32, 0.7599], ["O", 0.9646, 0.9785, 0.023], ["Hf", 0.7472, 0.434, 0.7094], ["B", 0.8776, 0.0228, 0.3222], ["B", 0.2503, 0.3844, 0.041], ["O", 0.9895, 0.2101, 0.105], ["B", 0.224, 0.6843, 0.6595], ["B", 0.4495, 0.0052, 0.9143], ["B", 0.0344, 0.8849, 0.7276], ["O", 0.8398, 0.1284, 0.0003], ["O", 0.2779, 0.0497, 0.7128], ["O", 0.3595, 0.2683, 0.4178], ["O", 0.0977, 0.5665, 0.0911], ["O", 0.9528, 0.6756, 0.2612], ["O", 0.0486, 0.2701, 0.2793], ["B", 0.9093, 0.2185, 0.033], ["O", 0.5994, 0.8223, 0.0923], ["O", 0.1506, 0.9556, 0.3487], ["B", 0.5104, 0.8867, 0.062], ["B", 0.1196, 0.485, 0.1645], ["O", 0.8174, 0.7498, 0.5259], ["O", 0.6479, 0.1301, 0.8269], ["O", 0.9497, 0.576, 0.9632], ["B", 0.3892, 0.4927, 0.3557], ["B", 0.5525, 0.1232, 0.7709], ["O", 0.2071, 0.5731, 0.634], ["B", 0.0379, 0.8972, 0.3411], ["B", 0.3439, 0.1599, 0.3726], ["N", 0.0086, 0.9854, 0.6599], ["O", 0.9168, 0.5059, 0.6959], ["O", 0.0783, 0.0848, 0.2258], ["O", 0.0852, 0.4813, 0.2719], ["Hf", 0.786, 0.2107, 0.85], ["O", 0.882, 0.307, 0.9685], ["Hf", 0.0755, 0.8696, 0.991], ["O", 0.1361, 0.1619, 0.8825], ["B", 0.1471, 0.509, 0.7012], ["B", 0.4373, 0.701, 0.3037], ["N", 0.6364, 0.6889, 0.5946], ["Hf", 0.9643, 0.4266, 0.8508], ["Hf", 0.6894, 0.8234, 0.9234], ["O", 0.7904, 0.5617, 0.5726], ["O", 0.535, 0.1711, 0.6692], ["B", 0.1583, 0.2618, 0.9289], ["O", 0.2151, 0.8975, 0.0634], ["B", 0.0362, 0.1889, 0.2069], ["B", 0.7475, 0.6697, 0.561], ["O", 0.5351, 0.739, 0.2546], ["B", 0.8591, 0.0118, 0.0107], ["N", 0.3429, 0.934, 0.496], ["B", 0.899, 0.0236, 0.6921], ["O", 0.2462, 0.7593, 0.584], ["O", 0.3093, 0.4692, 0.9988], ["O", 0.107, 0.5508, 0.8029], ["O", 0.6443, 0.8929, 0.5886], ["B", 0.3915, 0.0062, 0.4279], ["O", 0.0271, 0.8554, 0.2291], ["O", 0.804, 0.7088, 0.9343], ["B", 0.5862, 0.7959, 0.5769], ["O", 0.4041, 0.5941, 0.8881], ["O", 0.1965, 0.6531, 0.3852], ["O", 0.1161, 0.4033, 0.686], ["O", 0.3613, 0.7777, 0.3253], ["B", 0.9068, 0.5499, 0.5942], ["O", 0.3014, 0.4453, 0.3095], ["O", 0.534, 0.2833, 0.514], ["O", 0.1845, 0.3964, 0.1328], ["B", 0.5864, 0.2523, 0.608], ["O", 0.0031, 0.7903, 0.6801], ["O", 0.8216, 0.0783, 0.259], ["B", 0.5863, 0.5528, 0.065], ["O", 0.056, 0.8039, 0.4271], ["O", 0.8159, 0.9673, 0.6308], ["O", 0.5361, 0.953, 0.9719], ["N", 0.7924, 0.51, 0.8764], ["B", 0.5747, 0.6195, 0.6717], ["O", 0.9834, 0.5717, 0.5198], ["Hf", 0.9355, 0.8608, 0.535], ["B", 0.1432, 0.6546, 0.8366], ["O", 0.48, 0.7996, 0.5459], ["O", 0.6816, 0.3537, 0.8597], ["N", 0.4597, 0.0612, 0.8133], ["O", 0.4855, 0.6637, 0.7267]]}, "structure_after_r2scan": {"lattice_angstrom": [[12.237, -0.293, 0.116], [-0.293, 12.085, 0.155], [0.116, 0.155, 11.762]], "sites_fractional": [["B", 0.0363, 0.6284, 0.0207], ["Hf", 0.1287, 0.087, 0.7599], ["B", 0.5668, 0.6902, 0.1529], ["O", 0.126, 0.3369, 0.5034], ["O", 0.9079, 0.0943, 0.771], ["O", 0.1054, 0.7004, 0.9331], ["B", 0.0008, 0.7418, 0.2063], ["O", 0.4021, 0.9211, 0.6972], ["N", 0.9522, 0.9532, 0.3812], ["O", 0.6176, 0.5204, 0.7061], ["B", 0.8419, 0.5908, 0.9272], ["B", 0.7368, 0.9156, 0.6752], ["O", 0.4331, 0.4574, 0.4632], ["N", 0.4251, 0.1094, 0.3418], ["B", 0.4775, 0.6627, 0.8347], ["B", 0.4387, 0.3472, 0.4453], ["B", 0.38, 0.0215, 0.7436], ["O", 0.6427, 0.4373, 0.0128], ["Hf", 0.26, 0.8381, 0.4048], ["O", 0.6254, 0.6089, 0.1037], ["Hf", 0.1798, 0.3363, 0.3461], ["B", 0.3858, 0.5303, 0.9744], ["O", 0.4691, 0.5044, 0.0436], ["B", 0.417, 0.8987, 0.5854], ["O", 0.0842, 0.3408, 0.9122], ["O", 0.5612, 0.7212, 0.8813], ["O", 0.2099, 0.7235, 0.7576], ["O", 0.3965, 0.6369, 0.4093], ["Hf", 0.0978, 0.6146, 0.3836], ["O", 0.1138, 0.2181, 0.6664], ["O", 0.9959, 0.7223, 0.087], ["B", 0.1595, 0.0795, 0.2893], ["O", 0.7415, 0.8734, 0.7815], ["O", 0.0827, 0.9106, 0.8374], ["O", 0.3986, 0.8465, 0.0896], ["B", 0.1151, 0.3183, 0.6147], ["O", 0.6743, 0.3184, 0.6052], ["N", 0.2292, 0.1711, 0.3178], ["O", 0.3573, 0.9881, 0.958], ["O", 0.7691, 0.9291, 0.0152], ["O", 0.2301, 0.276, 0.0169], ["B", 0.7066, 0.4203, 0.9191], ["B", 0.3219, 0.9113, 0.0392], ["O", 0.8747, 0.3156, 0.7437], ["O", 0.9586, 0.9711, 0.0322], ["Hf", 0.7486, 0.4334, 0.6978], ["B", 0.886, 0.9998, 0.3036], ["B", 0.2467, 0.3827, 0.0478], ["O", 0.9701, 0.2239, 0.117], ["B", 0.224, 0.6908, 0.6456], ["B", 0.4634, 0.9999, 0.9161], ["B", 0.0355, 0.8809, 0.7345], ["O", 0.837, 0.1178, 0.0035], ["O", 0.2826, 0.0662, 0.7337], ["O", 0.3603, 0.3005, 0.3723], ["O", 0.1013, 0.5555, 0.0812], ["O", 0.9767, 0.6637, 0.284], ["O", 0.0393, 0.2706, 0.2929], ["B", 0.8998, 0.2139, 0.0348], ["O", 0.5846, 0.795, 0.0972], ["O", 0.1618, 0.9677, 0.3311], ["B", 0.5045, 0.8627, 0.0582], ["B", 0.1273, 0.4899, 0.1689], ["O", 0.8149, 0.7657, 0.5236], ["O", 0.6694, 0.112, 0.7842], ["O", 0.9499, 0.5668, 0.9605], ["B", 0.3584, 0.5295, 0.42], ["B", 0.5644, 0.1184, 0.7511], ["O", 0.2044, 0.5774, 0.6237], ["B", 0.0505, 0.8972, 0.3357], ["B", 0.3421, 0.1845, 0.3431], ["N", 0.0223, 0.9789, 0.6567], ["O", 0.9164, 0.5107, 0.6896], ["O", 0.0737, 0.0945, 0.2173], ["O", 0.0876, 0.4843, 0.2775], ["Hf", 0.7956, 0.1966, 0.8395], ["O", 0.8775, 0.2993, 0.9614], ["Hf", 0.0703, 0.8671, 0.0089], ["O", 0.1214, 0.1489, 0.9113], ["B", 0.1431, 0.5135, 0.6983], ["B", 0.4331, 0.71, 0.3248], ["N", 0.6358, 0.6953, 0.5961], ["Hf", 0.9653, 0.4211, 0.8441], ["Hf", 0.6962, 0.8086, 0.9294], ["O", 0.7936, 0.5761, 0.5692], ["O", 0.5356, 0.1755, 0.6542], ["B", 0.1434, 0.2538, 0.9458], ["O", 0.2151, 0.8975, 0.0654], ["B", 0.0262, 0.1956, 0.2126], ["B", 0.747, 0.6808, 0.5605], ["O", 0.5046, 0.6681, 0.2444], ["B", 0.8534, 0.0015, 0.0284], ["N", 0.3643, 0.9572, 0.497], ["B", 0.9173, 0.022, 0.6881], ["O", 0.2461, 0.7615, 0.5595], ["O", 0.2932, 0.4631, 0.9787], ["O", 0.1079, 0.5559, 0.8018], ["O", 0.6504, 0.9008, 0.6061], ["B", 0.4047, 0.0328, 0.4199], ["O", 0.036, 0.849, 0.2227], ["O", 0.8023, 0.6915, 0.9392], ["B", 0.5893, 0.8046, 0.5878], ["O", 0.3892, 0.6174, 0.8995], ["O", 0.2062, 0.7111, 0.3115], ["O", 0.1036, 0.4075, 0.6897], ["O", 0.4028, 0.8142, 0.3233], ["B", 0.9101, 0.5684, 0.59], ["O", 0.254, 0.4985, 0.3955], ["O", 0.5134, 0.2851, 0.494], ["O", 0.2072, 0.4104, 0.1556], ["B", 0.578, 0.2624, 0.5856], ["O", 0.0, 0.7837, 0.6944], ["O", 0.8284, 0.0386, 0.2293], ["B", 0.5801, 0.5177, 0.0524], ["O", 0.0748, 0.8153, 0.4307], ["O", 0.8303, 0.9733, 0.6269], ["O", 0.5417, 0.9386, 0.9735], ["N", 0.794, 0.4935, 0.8756], ["B", 0.5752, 0.6156, 0.6713], ["O", 0.9915, 0.6049, 0.5209], ["Hf", 0.9499, 0.8575, 0.534], ["B", 0.1426, 0.663, 0.8309], ["O", 0.4842, 0.8142, 0.5599], ["O", 0.685, 0.331, 0.8501], ["N", 0.4744, 0.0621, 0.8128], ["O", 0.4765, 0.6426, 0.721]]}, "run_times": ["r²SCAN and HSE06 on the channel in our DFT code, 2 runs (3 to 12 atoms): 24 to 45 s each on 16 vCPUs (AMD EPYC, Intel Xeon).", "melt, quench and vibrations of the glass with PET-MAD, 6 runs (126 atoms): 2,631 to 3,437 s each on 4 vCPUs (AMD EPYC).", "r²SCAN relaxation of the glass in our DFT code, 6 runs (126 atoms): 269 to 983 s each on 16 vCPUs (AMD EPYC, Intel Xeon).", "levels of the glass in our DFT code, once with HSE06 and twice with dielectric-dependent PBE0, 6 runs (126 atoms): 377 to 813 s each on 16 vCPUs (AMD EPYC, Intel Xeon).", "melt and quench of the film with PET-MAD, 16 runs (163 atoms): 1,675 to 3,183 s each on 4 vCPUs (AMD EPYC, Intel Xeon).", "relaxation of the sheet on the film with PET-MAD and D3, 16 runs (199 atoms): 659 to 969 s each on 4 vCPUs (AMD EPYC).", "r²SCAN+rVV10 relaxation of the stack in our DFT code, 15 runs (199 atoms): 101 to 188 s each on 16 vCPUs (AMD EPYC).", "r²SCAN+rVV10 relaxation of the stack in our DFT code, with no result as it stopped with an error, 2 runs: 272 to 285 s each on 16 vCPUs (AMD EPYC)."]}